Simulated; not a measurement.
{"formula": "CsNaSnO3", "space_group": "Cmcm", "property": "core-level shift in X-ray photoemission", "of": {"line": "Na 1s", "reference": "sodium, in space group 229"}, "method": {"name": "r²SCAN without spin–orbit coupling, with a core electron taken out of one atom in a supercell of 36 atoms, and the valence electrons relaxed (ΔSCF). Our own script subtracts the reference crystal's result", "program": "VASP 6.6.1, with our DFT code and pydefect 0.10.1 for a charged supercell's images", "known_error": "In our tests on 16 lines of oxides with a gap, 11 shifts were 0.4 to 1.5 eV above the measured ones, by 1.1 on average, and the others, which were Ti's and those of the narrow-gap Bi₂O₂Se, were up to 0.8 below them."}, "notes": ["The hole leaves the supercell charged. The screening part includes a correction of +0.75 eV for its periodic images, with the electrons' permittivity of 3.0 to 3.5 that our DFT code gives in r²SCAN.", "Counted from the valence band's top, as the known error's measurements of such crystals are too, a shift tells as much of that top as of the atom's charge. Counted from the Fermi level, as most spectra are, the line would lie higher by up to that top's real distance from the conduction band. The top is r²SCAN's, whose error differs between kinds of state, so a small shift between two crystals with unlike tops may be the functional's.", "A positive shift is a higher binding energy than the reference's. The initial-state part is from the level's depth in the ground state, and the screening part is positive where the hole is screened less well than in the reference. Satellites, vibrations and surfaces are left out.", "The level's depth is from the crystal's own cell, and the screening part from two runs of the supercell with the same settings, with the hole and without. There the hole's atom is a species of its own, and the others may have softer PAW files.", "The reference was calculated at its measured structure.", "The remaining notes are on the crystal's structure and ground state.", "The gap in r²SCAN is typically 20 to 30% too narrow, by our tests."], "structure": {"cell": {"a": 6.118, "b": 11.572, "c": 5.837}, "sites": [["Cs", "4c", 0, 0.2311, 0.25], ["Na", "4c", 0, 0.9217, 0.25], ["Sn", "4c", 0, 0.5541, 0.25], ["O", "4c", 0, 0.7212, 0.25], ["O", "8e", 0.2811, 0, 0]], "relaxed_in": "r²SCAN", "starting_structure": "a calculated one from the Open Quantum Materials Database"}, "values": {"binding_energy_from_the_valence_band_top_eV": 1070.44, "binding_energy_shift_eV": -1.36, "initial_state_part_eV": -3.69, "screening_part_eV": 2.33, "counted_from": "the valence band's top", "reference_counted_from": "the Fermi level"}, "ground_state": {"method": "r²SCAN", "program": "our DFT code", "energy_above_hull_meV_per_atom": 48, "magnetic_order": "none"}, "notes_on_the_results": {"notes": ["The remaining notes are on the crystal's structure and ground state.", "The crystal's relaxation began in space group C2/c with 12 atoms in the primitive cell, and ended within 0.03 Å of the higher symmetry of space group Cmcm."]}, "run_times": {"this_property": ["Our DFT code, r²SCAN DFPT permittivity and Born charges with their ground state (12 atoms, 90 k-points, further k-points of its own for the field's response): 31 s on 16 vCPUs (Intel Xeon).", "pydefect, image-charge correction: 2 s on 4 vCPUs (AMD EPYC).", "Its runs, timed or not, include those on its reference."]}}